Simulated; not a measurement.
{"formula": "ZrIr3B4", "space_group": "P6_3/m", "property": "electric field gradients and quadrupole couplings", "method": {"name": "r²SCAN", "program": "dft", "known_error": "These runs use's own PAW data, which differ from the ground state's."}, "notes": ["The gradients are for atoms at rest. Vzz is the tensor's principal value of largest size. A coupling is the size of eQVzz/h, for the isotope's tabulated quadrupole moment Q (Stone, IAEA, INDC(NDS)-0833, 2021). A site's number counts its element's sites in the structure's order.", "Spin–orbit coupling is left out, which can move the gradients at and beside Ir. In our tests it moved some heavy elements' by next to nothing, and Bi's in Bi₂Se₃ by over half."], "caution": "Some of these results are doubtful; see the notes after them.", "values": {"sites": {"Zr": {"Vzz_1e21_V_per_m2": 0.9, "asymmetry": 0.0, "isotope": "91Zr", "quadrupole_coupling_size_MHz": 3.83, "highest_NQR_line_MHz": 1.15}, "Ir": {"Vzz_1e21_V_per_m2": 10.3, "asymmetry": 0.47, "Vzz_axis": "along c", "isotope": "191Ir", "quadrupole_coupling_size_MHz": 204, "highest_NQR_line_MHz": 106}, "B1": {"Vzz_1e21_V_per_m2": -1.72, "asymmetry": 0.0, "isotope": "11B", "quadrupole_coupling_size_MHz": 1.69, "highest_NQR_line_MHz": 0.843}, "B2": {"Vzz_1e21_V_per_m2": -0.56, "asymmetry": 0.15, "isotope": "11B", "quadrupole_coupling_size_MHz": 0.549, "highest_NQR_line_MHz": 0.275}}}, "structure": {"cell": {"a": 7.585, "c": 3.527}, "sites": [["Zr", "2c", "1/3", "2/3", 0.25], ["Ir", "6h", 0.3309, 0.074, 0.25], ["B", "2b", 0, 0, 0], ["B", "6h", 0.4474, 0.3967, 0.25]], "relaxed_in": "r²SCAN", "starting_structure": "a calculated one from the Materials Project"}, "ground_state": {"method": "r²SCAN", "program": "dft", "energy_above_hull_meV_per_atom": 4, "magnetic_order": "none"}, "notes_on_the_results": {"notes": ["By Löwdin's projections in the DFT code, Ir's d orbitals hold 7.79 electrons, and dxy + dx²−y² − (dxz + dyz)/2 − dz² is −0.05, with z along the axis of Vzz. These counts move charge from anions to cations, so they compare only between sites with like neighbours, and to about 0.03 electron. A positive imbalance makes Vzz more positive, but uneven p orbitals, which aren't counted, often outweigh it.", "The gradient at Ir is less sure than the known error says.", "At Zr, B1 and B2, a coarser mesh of k-points may change the gradient by up to a quarter, or by 0.04 × 10²¹ V/m² where it is small."]}, "run_times": {"this_property": ["r²SCAN single point with electric field gradients (16 atoms, 1,350 k-points): 36 s on 4 vCPUs (Intel Xeon).", "r²SCAN single point with electric field gradients on a coarser k-mesh as a check (16 atoms, 686 k-points): 26 s on 4 vCPUs (Intel Xeon).", "r²SCAN single point (16 atoms, 686 k-points): 7 s on 16 vCPUs (AMD EPYC).", "Together these used 6.0 vCPU-minutes."]}}